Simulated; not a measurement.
{"title": "Selective deposition: binding and first reactions of Hf(NO₃)₄ [tetrakis(nitrato)hafnium] on bare TiN(100)", "notation": "A star marks what is bound to the surface. NO₃ is nitrato.", "series": [{"series": "Selective deposition: Hf(NO₃)₄ [tetrakis(nitrato)hafnium] on each surface", "what_changes": "the surface"}, {"series": "Selective deposition: each precursor on bare TiN(100)", "what_changes": "the precursor"}], "method": {"slab": "The slab was cut from the bulk crystal, with 4 atomic layers. The lowest 2 are held at the bulk's places. For this record DFT relaxed all but the 52 held atoms of the slab's 104 (Ti₅₂N₅₂), in a periodic cell of 10.77 by 10.77 Å at 90° (1.16 nm²) that is 27.5 Å high.", "dft": "Plane-wave PAW DFT, with a cutoff of 540 eV (around which the plane waves fade out), a 3×3 mesh of k-points centred on Γ, Gaussian smearing of 0.2 eV and a dipole correction. Each gas is one molecule in a box, at the same cutoff. Structures were converged on r²SCAN+rVV10's own forces, to 0.03 eV/Å unless a doubt says otherwise, by our optimiser, in which a learned potential only chooses the next point. Each energy is then a single point with a search for lower electronic states, magnetic ones included. The values in optB88-vdW, rev-vdW-DF2 and RPBE are such single points on r²SCAN+rVV10's structures, and not those methods' own minima or saddles. RPBE has no dispersion term, so can put a state that dispersion binds, as it does a large adsorbed molecule, far too high.", "search_for_poses": "Poses of the whole molecule were proposed by the learned potential PET-MAD-S 1.6.0 and another learned potential, from 240 starts and by brief heating. DFT relaxed 10 of the lowest. The bound state is the lowest that stayed whole, of those and of the reactions' own starts, and a lower one may exist.", "search_for_reactions": "The sorts of reaction were chosen by rule, from the molecule's groups and the face's sites. Each was searched with the potential PET-MAD (PET-MAD-S 1.6, learned from r²SCAN without spin), with D3(BJ) added, from many docked starts at a few sites of each kind and from the lowest poses, by climbing from half-made bonds and by driving them. DFT followed the likeliest paths of the likeliest sorts, going by their tops and by how firmly their products are held. A product is its own path's, and a lower one may lie at another site. No barrier was searched for between the gas, the bound state and a path's own start. A lower path, or another reaction altogether, may exist.", "states": "All of these are r²SCAN+rVV10's, unless a key names another method. An atom's number is its place in the cell, and a bonded neighbour is any atom within about 1.3 times the sum of the covalent radii, which at a saddle can be a mere contact. Energies count from the surface before the step, with any arriving gas far away. An imaginary wavenumber is from DFT's curvature along a direction that the optimiser's model gave, so its size is a lower limit. Where a molecule has no bound empty level, its LUMO is a state of its box. A d band's centre is taken from 10 eV below the Fermi level to 5 eV above. The dipole is the whole cell's, and is positive where its positive end is on top. Positions are those of the molecule and the atoms that hold it, with the vacuum along +z."}, "known_errors": ["This method's transition states missed our check against measurements: r²SCAN+rVV10 put 18 of 19, mostly of small molecules on silicon and metals, lower against the gas than experiments do, and was off by 0.38 eV on average (76% of their mean size, or 3.7 decades in a rate at 250 °C), and rev-vdW-DF2 by 0.30 eV (59%). A second check judged r²SCAN+rVV10's mean errors by pass marks that we fixed beforehand. Its measurements are mostly of small molecules, and its desorptions mostly of weakly bound ones, near 200 K. The 55 free-energy barriers to desorption from metals were 22% off, mostly too high, which passes, but is no better than guessing one value for all (rev-vdW-DF2 was 30% off, mostly too low, and misses). Without Au and Ag r²SCAN+rVV10's error is 32%, which would miss. The 31 on bare oxides and graphite were 18% off, which passes (rev-vdW-DF2 was 29% off, and misses). The 20 prefactors of desorption were 1.5 decades off, mostly too high, which only just passes, but is no better than guessing one value for all. The 16 free-energy barriers to a first reaction on metals were 26% off, mostly too low, which misses (rev-vdW-DF2 was 26% off, mostly too low, and misses). The 14 free-energy barriers to a layer's decomposition on metals were 51% off, mostly too high, which misses, and is no better than guessing one value for all (rev-vdW-DF2 was 50% off, and misses). The worst was four times too high, in a perfect layer that left its fragments no free site, and 3 more layers gave no value. The 10 chances that a precursor reacts at a collision were 4.2 decades off, too high in 8, which misses, and is no better than guessing one value for all (rev-vdW-DF2 was 4.0 decades off, too high in 8, and misses). About half of those references are our estimates from the dose that saturates a face, whereas the calculation is for its best site. The 12 chances that H₂ or CH₄ reacts at a collision with a metal were 1.6 decades off, too high in 12, which passes (rev-vdW-DF2 was 1.0 decades off, too high in 10, and passes). The 43 full layers' densities were 27% off, which misses. On metals the outcome was right for 42 of 43 molecules that react on heating, and 18 of 27 that leave whole, which misses. Another 5 of its slowest cases hadn't ended. No rate was checked for a precursor of Mo, Ru or Hf, on a native oxide, or for any precursor on a layer.", "In r²SCAN+rVV10, 39 bound states moved by 0.02 eV on average (1% of the binding), and by 0.2 eV at most. The tops of 34 fastest reactions moved by 0.11 eV (11% of the barrier): four were lower by 0.1 to 0.5 eV, and three were higher, the worst by 0.8 and 1.2 eV. Once a slower reaction's top fell by 0.5 eV, which made it the fastest. Both searches share their potentials and their rules for sites, so they can miss the same path.", "Outside the rates, energies are electronic ones, extrapolated to no smearing, with no zero-point, thermal or entropy terms and no spin–orbit coupling. They hold for this slab and coverage, and the slab's size wasn't varied for this case.", "The face is one ideal slab, without steps, defects or impurities other than any that its description names, and it carries one such molecule in each cell.", "These are calculated steps on ideal slabs, and no forecast of whether or where a film grows, even where the methods agree. A rule that we built on such steps called 22 of 50 published cases of selective deposition rightly (44%), where always saying “no selectivity” gets 25."], "doubts": ["Some of these results are doubtful; see the notes after them."], "binding": {"value": {"quantity": "adsorption energy, which is negative where it binds. With its sign turned it's the barrier to desorption, if none lies in the way of adsorption", "eV": {"r²SCAN+rVV10": -5.56, "optB88-vdW": -5.11, "rev-vdW-DF2": -4.58, "RPBE": -1.58}, "agreement": "The slab's 3 methods with dispersion agree on the sign, and span 0.98 eV, or 18% of r²SCAN+rVV10's value. RPBE, without dispersion, has the same sign as r²SCAN+rVV10."}, "relaxed_poses_above_the_lowest_in_r²SCAN+rVV10_eV": "0.00 (it reacted), 1.85 (it reacted), 2.00 (it reacted), 2.56 (it reacted), 3.09 (it reacted), 3.66 (it reacted), 4.92 (it reacted), 5.71, 5.71, 6.62. These are the relaxations' own energies, before any search for a lower magnetic state.", "held_by": "2 bonds between its N and the face's Ti, 8 bonds between its O and the face's Ti and 1 bond between its Hf and the face's N", "shortest_distances_Å": {"its N to the face's Ti": 2.02, "its O to the face's Ti": 2.11, "its Hf to the face's N": 2.42}, "its_most_stretched_bond": "Hf–O, by 48%", "states": {"the surface alone": {"bonded_neighbours_Å": {"Ti79": "N66 2.00, N104 2.12, N101 2.12, N92 2.12, N102 2.12", "Ti84": "N71 2.00, N97 2.12, N92 2.12, N93 2.12, N96 2.12"}, "bader_charges_e": {"Ti79": 1.84, "Ti84": 1.84}, "work_function_eV": 2.79, "d_band_centres_from_the_fermi_level_eV": {"Ti79": 0.6, "Ti84": 0.6}, "dipole_e_Å": -0.14}, "the free molecule": {"bonded_neighbours_Å": {"Hf105": "8 O at 2.18 to 2.18, N111 2.62, N119 2.62, N107 2.62, N115 2.62", "N107": "O108 1.18, O106 1.29, O109 1.30, Hf105 2.62", "N111": "O112 1.18, O113 1.29, O110 1.30, Hf105 2.62"}, "bader_charges_e": {"Hf105": 2.7, "N107": 0.92, "N111": 0.92}, "homo_lumo_gap_eV": {"r²SCAN+rVV10": 4.41}}, "the bound molecule": {"bonded_neighbours_Å": {"Ti79": "N111 2.03, N101 2.07, N104 2.10, N66 2.14, N92 2.17, N102 2.26, O110 2.27", "Ti84": "N107 2.02, N97 2.11, N96 2.12, N92 2.16, N71 2.16, N93 2.26, O109 2.17", "Hf105": "O106 2.11, O113 2.14, O110 2.18, O118 2.18, O121 2.20, O109 2.23, O114 2.31, N92 2.42, N119 2.64, N111 2.70, N107 2.70", "N107": "O108 1.31, O106 1.42, O109 1.43, Ti84 2.02, Hf105 2.70", "N111": "O112 1.32, O110 1.42, O113 1.43, Ti79 2.03, Hf105 2.70"}, "bader_charges_e": {"Ti79": 1.93, "Ti84": 1.93, "Hf105": 2.65, "N107": 0.38, "N111": 0.38, "sum over the atoms from the gas": -2.54}, "work_function_eV": 5.21, "dipole_e_Å": -1.73}}, "vibrations": {"method": "r²SCAN+rVV10, harmonic, with imaginary wavenumbers written as negative", "moving_atoms": "HfN5O12", "zero_point_energy_less_the_reactants_eV": -0.09, "wavenumbers_per_cm": [1683, 1605, 1229, 1214, 1075, 1066, 1023, 907, 886, 880, 849, 825, 800, 794, 749, 737, 715, 702, 691, 686, 666, 645, 532, 496, 487, 477, 432, 388, 365, 358, 349, 339, 322, 304, 291, 286, 285, 281, 270, 262, 242, 214, 202, 189, 166, 155, 143, 108, 93, 87, 85, 60, 52, 35]}, "positions_Å": "N66 -1.65 8.29 10.27; N71 2.48 9.10 10.29; Ti79 -1.71 8.26 12.41; Ti80 -0.03 10.82 12.53; Ti82 -0.81 4.15 12.34; Ti83 0.84 6.58 12.31; Ti84 2.53 9.09 12.45; Ti85 4.14 11.59 12.45; Ti89 -4.14 9.95 12.44; N92 0.42 8.69 12.56; N93 2.02 11.27 12.14; N96 2.92 7.00 12.32; N97 4.60 9.49 12.34; N101 -3.74 7.83 12.33; N102 -2.07 10.46 12.11; N104 -1.27 6.21 12.27; Hf105 0.39 8.77 14.98; O106 1.25 10.65 14.56; N107 2.53 10.19 14.14; O108 3.50 11.03 14.41; O109 2.58 8.84 14.60; O110 -1.65 8.08 14.67; N111 -2.10 9.31 14.11; O112 -3.32 9.73 14.38; O113 -1.08 10.24 14.45; O114 0.57 6.53 14.45; N115 -0.27 5.68 15.08; O116 -0.61 4.63 14.49; O117 -0.64 5.97 16.18; O118 -0.29 9.47 16.93; N119 0.51 8.71 17.62; O120 0.54 8.67 18.80; O121 1.26 7.99 16.85"}, "reactions": [{"sort": "scission of its N–O bond", "equation": "Hf(NO₃)₄ → HfN₃O₉* + NO₃*, in which further bonds part too", "reacting_bonds": {"where_the_path's_search_began": "with the molecule's N brought to a Ti atom bonded to five N, and its O to a Ti atom bonded to five N", "bonds_to_break": ["N107–O106"], "pairs_that_the_search_drew_together": ["N107–Ti82", "O106–Ti86"]}, "outcome": "No barrier was found along this path. DFT followed it downhill to the reacted state. It starts 0.97 eV below the reactants apart, with the gas's nearest atom 3.4 Å from one of the surface's.", "doubts": ["Some of these results are doubtful; see the notes after them."], "values": [{"quantity": "reaction energy with all the products on the surface, from the reactants apart", "eV": {"r²SCAN+rVV10": -8.18, "optB88-vdW": -7.69, "rev-vdW-DF2": -7.07, "RPBE": -4.71}, "agreement": "The slab's 3 methods with dispersion agree on the sign, and span 1.11 eV, or 14% of r²SCAN+rVV10's value. RPBE, without dispersion, has the same sign as r²SCAN+rVV10."}], "states": [{"state": "the path's start", "is": "no minimum, but the point from which DFT's free relaxation began, as the potential's search placed it", "energy_eV": -0.97, "lengths_Å": {"N107–O106": 1.31, "N107–Ti82": 3.92, "O106–Ti86": 3.8}}, {"state": "the path's end", "is": "a minimum", "energy_eV": -8.18, "lengths_Å": {"N107–O106": 3.72, "N107–Ti82": 3.11, "O106–Ti86": 1.77}, "bonded_neighbours_Å": {"Ti82": "O108 1.98, N104 2.09, N95 2.12, N103 2.14, N69 2.15, N94 2.17", "Ti86": "O106 1.77, N99 2.12, N93 2.12, N94 2.14, N95 2.16, N73 2.39", "O106": "Ti86 1.77, Hf105 2.00", "N107": "O108 1.47, O109 1.49, Hf105 2.11"}, "bader_charges_e": {"Ti82": 1.99, "Ti86": 2.06, "O106": -1.14, "N107": -0.09, "sum over the atoms from the gas": -2.67}, "work_function_eV": 5.29, "dipole_e_Å": -1.78, "other_bonds_since_the_reactants": "Ti79–O120, Ti80–O118, Ti81–O109, Ti82–O108, Ti84–O112, Ti85–O113 and Hf105–O108 formed, and Hf105–O110, Hf105–N111, Hf105–O113 and Hf105–O121 parted"}], "positions_Å": {"the path's end": "N69 9.94 4.14 10.26; N73 12.43 2.48 10.25; Ti79 9.12 -2.47 12.33; Ti80 10.77 -0.04 12.28; Ti81 8.25 1.67 12.40; Ti82 9.93 4.17 12.42; Ti84 13.28 -1.66 12.37; Ti85 14.90 0.81 12.35; Ti86 12.44 2.47 12.64; N93 12.83 0.41 12.28; N94 10.37 2.05 12.29; N95 12.02 4.56 12.35; N99 14.49 2.90 12.35; N103 7.84 3.74 12.30; N104 9.53 6.22 12.37; Hf105 10.42 2.05 15.22; O106 12.21 2.36 14.40; N107 8.66 3.20 15.09; O108 9.75 3.87 14.37; O109 8.49 1.90 14.37; O110 13.64 -0.10 16.18; N111 13.91 -0.29 15.03; O112 13.42 -1.31 14.41; O113 14.70 0.51 14.41; O114 11.03 3.38 16.88; N115 11.20 2.42 17.71; O116 11.61 2.53 18.81; O117 10.86 1.27 17.19; O118 10.51 -0.10 14.45; N119 9.58 -0.88 15.02; O120 9.32 -1.98 14.50; O121 9.06 -0.46 16.02"}, "notes_on_the_results": {"doubts": ["By the path's end, Ti85–O113 and Hf105–O108 formed, and Hf105–O110, Hf105–N111 and Hf105–O113 parted too. The energies include that.", "The program warned of the electronic state or energy of the path's start (density in vacuum)."]}}], "other_sorts_that_were_searched": [{"sort": "scission of its Hf–NO₃ bond", "equation": "Hf(NO₃)₄ → Hf(NO₃)₃* + NO₃*", "outcome": "The potential ranked it behind those above, so DFT didn't follow it."}], "rates": {"about": "Rates are by transition-state theory, from each named method's energies on r²SCAN+rVV10's structures, with a value for each temperature. The spread is the range of the methods' logarithms. rev-vdW-DF2 and optB88-vdW are close kin, so their agreement shows little. Gases are ideal, with their translation, rigid rotation, symmetry number and spin. Calculated vibrations are r²SCAN+rVV10's harmonic ones, of the whole molecule and of the surface's light atoms that it engages. A small imaginary one counts as real, and any under 50 cm⁻¹ is raised to that. Every site is taken to cover 0.2 nm², to match the calculated one, to ignore its neighbours and to trap each molecule that strikes it while it's empty. Desorption follows from that by detailed balance. “At once” marks a constant over kT/h, about 10¹³ s⁻¹, where this theory fails and no spread is given. A reaction's rate is how fast an unreacted site is converted for good, if that were its only reaction. A product can fall back until its by-product leaves, or until a further step uses it up, which is assumed to take a second. Only the time that a site spends unreacted is counted, so a rate can exceed that step's. A reaction with no barrier, whose product lies below the bound molecule, is taken straight from the gas, with no wait as that molecule, so its rate is an upper limit. The rate includes the wait for a molecule, so it can't exceed the collisions, and methods that all reach that limit may still differ on the barrier. Tunnelling, other conformers and a weakly bound molecule's free gliding are left out, so the spread isn't the whole error. These are single steps on an ideal face, and not rates of growth.", "celsius": [150, 250, 350, 450], "gas_pressure_Pa": 10, "log10_collisions_with_a_site_per_second": [4.1, 4.0, 4.0, 4.0], "the_whole_molecule": {"vibrations": "calculated", "entropy_of_adsorption_J_per_mol_K_at_250_C_and_1_bar": -259, "desorption": {"log10_prefactor_per_second_at_250_C": 21.4, "arrhenius_activation_energy_eV_at_250_C": {"r²SCAN+rVV10": 5.58, "rev-vdW-DF2": 4.61, "optB88-vdW": 5.13}, "log10_rate_constant_per_second": {"r²SCAN+rVV10": [-45.2, -32.4, -23.8, -17.6], "rev-vdW-DF2": [-33.6, -23.0, -15.9, -10.8], "optB88-vdW": [-39.8, -28.0, -20.1, -14.5], "spread": [11.6, 9.4, 7.9, 6.8]}}, "log10_share_of_sites_taken_if_it_did_not_react": {"r²SCAN+rVV10": [0.0, 0.0, 0.0, 0.0], "rev-vdW-DF2": [0.0, 0.0, 0.0, 0.0], "optB88-vdW": [0.0, 0.0, 0.0, 0.0], "spread": [0.0, 0.0, 0.0, 0.0]}}, "reactions": [{"equation": "Hf(NO₃)₄ → HfN₃O₉* + NO₃*, in which further bonds part too", "note": "No barrier was found on the path to its product, so its rate is an upper limit.", "vibrations": "calculated", "log10_chance_that_a_colliding_molecule_reacts_before_it_leaves": {"r²SCAN+rVV10": [0.0, 0.0, 0.0, 0.0], "rev-vdW-DF2": [0.0, 0.0, 0.0, 0.0], "optB88-vdW": [0.0, 0.0, 0.0, 0.0], "spread": [0.0, 0.0, 0.0, 0.0]}, "log10_rate_per_site_per_second": {"r²SCAN+rVV10": [4.1, 4.0, 4.0, 4.0], "rev-vdW-DF2": [4.1, 4.0, 4.0, 4.0], "optB88-vdW": [4.1, 4.0, 4.0, 4.0], "spread": [0.0, 0.0, 0.0, 0.0]}}]}, "notes_on_the_results": {"doubts": ["The bound molecule has a bond far longer than in the gas (Hf–O, by 48%), so it's only loosely called whole. Its binding, and the barriers that count from it, are those of a molecule that has already opened or partly come apart.", "The search for poses also met a reacted state (Hf(NO₃)₄ → HfN₂O₉* + NO* + NO₂*) at about -11.2 eV in r²SCAN+rVV10, below the bound molecule and every product on the surface that is given. No path to it is given, so the molecule may be held more firmly than these values and rates suggest."]}, "run_times": ["placing of the adsorbate's starts, by geometry alone: 4 s on 4 vCPUs (Intel Xeon).", "relaxations with a learned potential, and not DFT (121 atoms): 60 s on one shared H100.", "search for poses with the learned potential PET-MAD-S 1.6.0 and D3 (121 atoms): 991 s on 16 vCPUs (AMD EPYC).", "r²SCAN+rVV10 relaxation, with the learned potential PET-MAD choosing the steps, 12 runs (104 to 121 atoms): 157 to 3,548 s each on 16 vCPUs (AMD EPYC, Intel Xeon).", "r²SCAN+rVV10 single point, with a search for lower electronic states, 6 runs (104 to 121 atoms): 621 to 3,527 s each on 16 vCPUs (AMD EPYC, Intel Xeon).", "r²SCAN+rVV10 relaxation of a molecule in the DFT code, with the learned potential PET-MAD choosing the steps (17 atoms): 43 s on 16 vCPUs (AMD EPYC).", "r²SCAN+rVV10 single point of a molecule in the DFT code, with a search for lower electronic states (17 atoms): 58 s on 16 vCPUs (AMD EPYC).", "search for the step's paths with the learned potential PET-MAD and D3(BJ), 2 runs (121 atoms): 2,967 to 5,483 s each on 32 vCPUs (AMD EPYC).", "r²SCAN+rVV10 search for saddles and their ends in the DFT code, with the learned potential PET-MAD choosing the steps, 2 runs (121 atoms): 972 to 6,498 s each on 32 vCPUs (AMD EPYC, Intel Xeon).", "r²SCAN+rVV10 single point, with a search for lower electronic states, 2 runs (121 atoms): 518 to 552 s each on 32 vCPUs (AMD EPYC, Intel Xeon).", "anneals by molecular dynamics, and relaxations with a learned potential, and not DFT (121 atoms): 37 s on one shared H100.", "rev-vdW-DF2 single point of a molecule in the DFT code, with a search for lower electronic states (17 atoms): 25 s on 16 vCPUs (AMD EPYC).", "optB88-vdW single point of a molecule in the DFT code, with a search for lower electronic states (17 atoms): 22 s on 16 vCPUs (AMD EPYC).", "RPBE single point of a molecule in the DFT code, with a search for lower electronic states (17 atoms): 14 s on 16 vCPUs (AMD EPYC).", "rev-vdW-DF2 single point, with a search for lower electronic states, 3 runs (104 to 121 atoms): 332 to 1,269 s each on 16 vCPUs (AMD EPYC, Intel Xeon).", "optB88-vdW single point, with a search for lower electronic states, 3 runs (104 to 121 atoms): 354 to 1,996 s each on 16 vCPUs (AMD EPYC, Intel Xeon).", "RPBE single point, with a search for lower electronic states, 3 runs (104 to 121 atoms): 362 to 463 s each on 16 vCPUs (AMD EPYC).", "r²SCAN+rVV10 force constants by finite differences in the DFT code, 10 runs (17 to 121 atoms): 401 to 5,821 s each on 16 vCPUs (AMD EPYC, Intel Xeon)."]}